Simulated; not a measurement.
{"formula": "CuGaZrTe3", "space_group": "P2_1/m", "property": "relaxed structure and formation energy", "method": {"name": "r²SCAN+rVV10", "program": "dft"}, "notes": ["A learned potential took the relaxation's first steps, and DFT finished it. No distortion of lower symmetry was looked for, except any that an order of spins or orbitals brings, so the crystal may be unstable against one.", "The values with spin–orbit coupling rest on a further run, with no atom moved. All the others leave it out. The states at the Fermi level that it has with the coupling are averaged over about 0.1 eV.", "The hull is built from a list of measured and predicted phases of these elements, in the same method. Most of those were relaxed by a learned potential and then loosely by DFT, which in a few left the potential's cell as it was.", "In our tests the cohesive energies of 22 transition metals missed by 0.4 eV per atom on average, and a compound carries its elements' errors in proportion.", "A label such as Te1 counts that element's sites, in the structure's order.", "Our list of phases has no other structure of this formula, so none was compared.", "r²SCAN+rVV10 puts Cu's and Ag's filled d levels too high, so such a compound's gap is typically 0.6 to 1.1 eV too narrow, and can close."], "caution": "Some of these results are doubtful; see the notes after them.", "structure": {"cell": {"a": 8.662, "b": 4.022, "c": 9.548, "beta": 106.92}, "sites": [["Cu", "2e", 0.0816, 0.25, 0.0907], ["Ga", "2e", 0.2133, 0.25, 0.7479], ["Zr", "2e", 0.692, 0.25, 0.677], ["Te", "2e", 0.0864, 0.25, 0.3642], ["Te", "2e", 0.5615, 0.25, 0.3479], ["Te", "2e", 0.7605, 0.25, 0.9843]], "relaxed_in": "r²SCAN+rVV10", "before_relaxation": {"source": "a calculated one from the Alexandria database", "space_group": "P2_1/m", "cell": {"a": 8.827, "b": 4.05, "c": 9.66, "beta": 107.52}, "sites": [["Cu", "2e", 0.0838, 0.25, 0.0929], ["Ga", "2e", 0.2156, 0.25, 0.7411], ["Zr", "2e", 0.6949, 0.25, 0.6794], ["Te", "2e", 0.0881, 0.25, 0.3659], ["Te", "2e", 0.5576, 0.25, 0.3509], ["Te", "2e", 0.7632, 0.25, 0.9852]]}}, "values": {"formation_energy_eV_per_atom": -0.546, "energy_above_hull_meV_per_atom": 124, "cohesive_energy_eV_per_atom": 3.99, "band_gap_eV": 0.06, "gap_is_direct": false, "least_direct_gap_eV": 0.11, "density_g_per_cm3": 6.34, "volume_Å3_per_atom": 26.52, "magnetic_order": "none", "formation_energy_with_spin_orbit_eV_per_atom": -0.539, "band_gap_with_spin_orbit_eV": 0.0, "states_at_fermi_level_with_spin_orbit_per_eV_per_atom": 0.03, "dimensions_of_bonding": 3, "is_polar": false, "nearest_neighbours_Å": {"Cu–Te": 2.6, "Zr–Te": 2.82, "Ga–Te": 3.12}, "neighbours": {"Cu": "4 Te (1 at 2.60, 2 at 2.65 and 1 at 2.67 Å), 2 Cu at 2.76 Å and 2 Zr at 3.21 Å [CuTe₄ tetrahedron, angles 95 to 117°]", "Ga": "7 Te (2 at 3.12, 4 at 3.21 and 1 at 3.50 Å)", "Zr": "6 Te at 2.82 to 3.01 Å and 2 Cu at 3.21 Å [ZrTe₆ octahedron, angles 83 to 101°]", "Te1": "1 Cu at 2.60 Å, 2 Zr at 2.89 Å and 3 Ga (2 at 3.21 and 1 at 3.50 Å)", "Te2": "3 Zr (2 at 2.94 and 1 at 3.01 Å) and 2 Ga at 3.12 Å", "Te3": "3 Cu (2 at 2.65 and 1 at 2.67 Å), 1 Zr at 2.82 Å and 2 Ga at 3.21 Å"}, "shortest_distances_of_other_pairs_Å": {"Cu–Ga": 3.77}, "lowest_mixture_of_other_formulas": [{"formula": "ZrTe2", "space_group": "P-3m1", "share_of_atoms": 0.5, "formation_energy_eV_per_atom": -1.057, "structure_is_from": "the Materials Project"}, {"formula": "Cu3Ga", "space_group": "P6_3/mmc", "share_of_atoms": 0.167, "formation_energy_eV_per_atom": -0.114, "structure_is_from": "the Materials Project"}, {"formula": "GaTe", "space_group": "C2/m", "share_of_atoms": 0.167, "formation_energy_eV_per_atom": -0.416, "structure_is_from": "the Materials Project"}, {"formula": "CuGaTe2", "space_group": "I-42d", "share_of_atoms": 0.167, "formation_energy_eV_per_atom": -0.32, "structure_is_from": "the Materials Project"}], "energy_above_that_mixture_meV_per_atom": 124}, "notes_on_the_results": {"notes": ["With a gap as narrow as this crystal's, r²SCAN+rVV10 can put the wrong valley lowest, as it does in Ge.", "Through its 4 Te, Cu shares edges with 2 Cu, 3 Ga and 2 Zr, and corners with 2 Cu (Cu–Te–Cu 99°), 3 Ga and 1 Zr. Through its 7 Te, Ga shares faces with 2 Ga, edges with 3 Cu, 2 Ga and 4 Zr, and corners with 3 Cu and 6 Zr. Through its 6 Te, Zr shares edges with 2 Cu, 4 Ga and 4 Zr, and corners with 1 Cu and 6 Ga.", "The formation energy is relative to fcc Cu, α-Ga, ω-Zr (lower in r²SCAN+rVV10 than its usual form) and trigonal Te.", "No lower state came from starting with parallel spins.", "The band gap is indirect, from a point near k = (0.5, 0.02, −0.5) to a point near k = (0.29, 0, −0.15). At their nearest, the two edges' k-points lie 0.25 Å⁻¹ apart. The least direct gap lies at the zone-boundary point k = (0.5, 0, 0). Here k is in the reciprocal axes of the conventional cell.", "With spin–orbit coupling any gap is at most 0.04 eV."], "on_the_method": {"known_error": "On compounds with a large volume per atom in our tests, it missed measured formation enthalpies by 0.06 eV per atom and volumes by 1.7% on average. Its competing phases and elements may have used any of our builds. Put on one zero, their energies agreed within 0.13 meV per atom in nine of ten, but about one magnetic run in fifty ended in another state."}}, "run_times": {"relaxation_and_ground_state": ["The learned potential PET-MAD, first guess at the structure, which DFT may not use (12 atoms): 11 s on 4 vCPUs (AMD EPYC).", "r²SCAN+rVV10 single point, 2 runs (12 atoms): 13 s (36 k-points) and 21 s (32 k-points, spin-polarised) on 4 vCPUs (AMD EPYC).", "r²SCAN+rVV10 single point, 4 runs (12 atoms): from 8 s (120 k-points, light settings) to 12 s (120 k-points, spin-polarised, light settings) on 16 vCPUs (AMD EPYC), summing to 42 s.", "r²SCAN+rVV10 relaxation, 2 runs (12 atoms): 21 s (60 k-points, 9 steps) and 27 s (294 k-points, 4 steps) on 16 vCPUs (AMD EPYC).", "r²SCAN+rVV10 single point with band energies, 3 runs (12 atoms, 72 k-points): from 11 s (bands at 30 k-points) to 14 s (bands at 130 k-points) on 16 vCPUs (AMD EPYC), summing to 38 s.", "r²SCAN+rVV10 single point with band energies (12 atoms, 72 k-points, bands at 6 k-points): 20 s on 4 vCPUs (AMD EPYC).", "r²SCAN+rVV10+SOC single point with band energies (12 atoms, 36 k-points, bands at 13 k-points): 18 s on 16 vCPUs (AMD EPYC).", "r²SCAN+rVV10+SOC single point with density of states (12 atoms, 70 k-points, 560-point k-mesh for the density of states): 6.7 min on 16 vCPUs (AMD EPYC).", "Together these used 2.5 vCPU-hours."]}}